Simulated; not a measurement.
{"formula": "MnCoAlSi", "space_group": "Pmmm", "property": "relaxed structure and formation energy", "method": {"name": "r²SCAN", "program": "dft", "known_error": "On magnetic metals in our tests, it missed measured formation enthalpies by 0.08 eV per atom and volumes by 2% on average. Its competing phases and elements may have used any of our builds. Put on one zero, their energies agreed within 0.13 meV per atom in nine of ten, but about one magnetic run in fifty ended in another state."}, "notes": ["A learned potential took the relaxation's first steps, and DFT finished it. No distortion of lower symmetry was looked for, except any that an order of spins or orbitals brings, so the crystal may be unstable against one.", "The hull is built from a list of measured and predicted phases of these elements, in the same method. Most of those were relaxed by a learned potential and then loosely by DFT, which in a few left the potential's cell as it was.", "In our tests the cohesive energies of 22 transition metals missed by 0.4 eV per atom on average, and a compound carries its elements' errors in proportion.", "The states at the Fermi level are averaged over about 0.1 eV.", "Our list of phases has no other structure of this formula, so none was compared.", "r²SCAN puts the magnetic metals Cr, Fe and Co too low in energy beside many of their compounds, so one that has been made can seem unstable, most of all where that element is among its competing phases. In our tests, the formation energies of CoSb, Co₂P, Zr₂Co, HfCo₂, FeGe, FeSi and Cr₃Si lay about 0.1 to 0.2 eV per atom above measured ones, but those of Pt's alloys with Cr or Fe (CrPt₃, FePt, FePt₃ and Fe₃Pt) lay about as far below.", "r²SCAN can give a metal moments that are too large, or that the real one lacks, and can choose the wrong order."], "structure": {"cell": {"a": 2.781, "b": 3.967, "c": 4.026}, "sites": [["Mn", "1a", 0, 0, 0], ["Co", "1g", 0, 0.5, 0.5], ["Al", "1d", 0.5, 0, 0.5], ["Si", "1f", 0.5, 0.5, 0]], "relaxed_in": "r²SCAN", "before_relaxation": {"source": "a calculated one from the Alexandria database", "space_group": "Pmmm", "cell": {"a": 2.808, "b": 3.967, "c": 4.055}, "sites": [["Mn", "1a", 0, 0, 0], ["Co", "1g", 0, 0.5, 0.5], ["Al", "1d", 0.5, 0, 0.5], ["Si", "1f", 0.5, 0.5, 0]]}}, "values": {"formation_energy_eV_per_atom": -0.342, "energy_above_hull_meV_per_atom": 105, "cohesive_energy_eV_per_atom": 4.4, "band_gap_eV": 0.0, "states_at_fermi_level_per_eV_per_atom": 0.34, "unenhanced_sommerfeld_coefficient_mJ_per_K2_per_mol_of_atoms": 0.8, "density_g_per_cm3": 6.31, "volume_Å3_per_atom": 11.11, "magnetic_order": "ferrimagnetic", "kind_of_order_is_decided_in_this_method": true, "net_moment_μB_per_formula_unit": 0.75, "dimensions_of_bonding": 3, "is_polar": false, "nearest_neighbours_Å": {"Co–Al": 2.42, "Mn–Si": 2.42}, "neighbours": {"Mn": "4 Si at 2.42 Å, 4 Al at 2.45 Å, 2 Mn at 2.78 Å and 4 Co at 2.83 Å", "Co": "4 Al at 2.42 Å, 4 Si at 2.45 Å, 2 Co at 2.78 Å and 4 Mn at 2.83 Å", "Al": "4 Co at 2.42 Å, 4 Mn at 2.45 Å, 2 Al at 2.78 Å and 4 Si at 2.83 Å", "Si": "4 Mn at 2.42 Å, 4 Co at 2.45 Å, 2 Si at 2.78 Å and 4 Al at 2.83 Å"}, "lowest_mixture_of_other_formulas": [{"formula": "Mn5Si3", "space_group": "P6_3/mcm", "share_of_atoms": 0.4, "formation_energy_eV_per_atom": -0.378, "structure_is_from": "the Materials Project"}, {"formula": "Co6Al5Si", "space_group": "Cmmm", "share_of_atoms": 0.263, "formation_energy_eV_per_atom": -0.538, "structure_is_from": "Alexandria"}, {"formula": "Co2Al3Si", "space_group": "Fd-3m", "share_of_atoms": 0.244, "formation_energy_eV_per_atom": -0.447, "structure_is_by_analogy": true}, {"formula": "Co2AlSi2", "space_group": "P3m1", "share_of_atoms": 0.094, "formation_energy_eV_per_atom": -0.483, "structure_is_from": "our own calculations"}], "energy_above_that_mixture_meV_per_atom": 105}, "notes_on_the_results": {"notes": ["The formation energy is relative to antiferromagnetic δ-Mn (lower in r²SCAN than its usual form), ferromagnetic fcc Co (lower in r²SCAN than its usual form), fcc Al and diamond Si."]}, "run_times": {"relaxation_and_ground_state": ["The learned potential PET-OMat, first guess at the structure, which DFT may not use (4 atoms): 13 s on 4 vCPUs (AMD EPYC).", "r²SCAN single point (4 atoms, 200 k-points, spin-polarised): 62 s on 4 vCPUs (Intel Xeon).", "r²SCAN relaxation, 4 runs (4 atoms, spin-polarised): from 7 s (840 k-points, 5 steps) to 26 s (4,608 k-points, 5 steps) on 16 vCPUs (AMD EPYC), summing to 63 s.", "r²SCAN single point, 17 runs (light settings): from 5 s (4 atoms, 980 k-points) to 26 s (8 atoms, 480 k-points, spin-polarised) on 4 vCPUs, summing to 3.8 min.", "r²SCAN single point, 4 runs (8 atoms, spin-polarised, light settings): from 7 s (8×8×8 k-mesh) to 9 s (512 k-points) on 16 vCPUs (AMD EPYC), summing to 30 s.", "r²SCAN relaxation (8 atoms, 8×8×8 k-mesh, spin-polarised, 6 steps): 36 s on 16 vCPUs (AMD EPYC).", "r²SCAN single point with band energies (4 atoms, 4,608 k-points, bands at 732 k-points, spin-polarised): 13 s on 16 vCPUs (AMD EPYC).", "Together these used 58 vCPU-minutes."]}}